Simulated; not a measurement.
{"formula": "Ti2CuAu2", "space_group": "C2/m", "property": "magnetic ground state among collinear orders", "method": {"name": "r²SCAN", "program": "dft", "known_error": "On metals with no moment on V to Ni or in an f shell in our tests, it told rightly whether a magnet has a net moment or is an antiferromagnet in 4 of 7, gave moments to 7 of 18 that have no magnetic order, and made weak magnets' moments several times too large. Its competing phases and elements may have used any of our builds. Put on one zero, their energies agreed within 0.13 meV per atom in nine of ten, but about one magnetic run in fifty ended in another state."}, "notes": ["The moments are spins alone, and a site's is that within a sphere whose radius is about 0.4 of its atom's shortest bond.", "A label such as Ti1 counts that element's sites, in the structure's order.", "The values with spin–orbit coupling rest on a further run, with no atom moved and the spins started along c. All the others leave it out.", "r²SCAN can give a metal moments that are too large, or that the real one lacks, and can choose the wrong order."], "caution": "Some of these results are doubtful; see the notes after them.", "structure": {"cell": {"a": 9.109, "b": 3.11, "c": 11.366, "beta": 99.29}, "sites": [["Ti", "4i", 0.0534, 0, 0.3511], ["Ti", "4i", 0.1479, 0, 0.0642], ["Cu", "4i", 0.2526, 0, 0.7469], ["Au", "4i", 0.3492, 0, 0.4408], ["Au", "4i", 0.4419, 0, 0.1534]], "relaxed_in": "r²SCAN", "starting_structure": "a calculated one from the Alexandria database"}, "values": {"magnetic_order": "antiferromagnetic", "kind_of_order_is_decided_in_this_method": true, "net_moment_μB_per_formula_unit": 0.0, "site_moments_μB": {"Ti1": [0.6, -0.6], "Ti2": [0.7, -0.7]}, "with_spin_orbit": {"sizes_of_spin_moments_μB": {"Ti": {"from": 0.58, "to": 0.69}}}, "without_it_on_the_same_k_points": {"sizes_of_spin_moments_μB": {"Ti": {"from": 0.6, "to": 0.7}}}, "list_of_orders": [{"order": "the ground state's order (spins opposed in none of the Ti2–Ti2 pairs at 2.84 Å, all at 2.93 Å, none of the Ti1–Ti2 pairs at 3.54 Å and none of the Ti1–Ti1 pairs at 3.66 Å)", "energy_meV_per_magnetic_atom": -4.8}, {"order": "spins opposed in none of the Ti2–Ti2 pairs at 2.84 Å, all at 2.93 Å, none of the Ti1–Ti2 pairs at 3.54 Å and all of the Ti1–Ti1 pairs at 3.66 Å", "energy_meV_per_magnetic_atom": -3.1}, {"order": "parallel spins", "energy_meV_per_magnetic_atom": 0}, {"order": "spins opposed in all of the Ti2–Ti2 pairs at 2.84 Å, none at 2.93 Å, none of the Ti1–Ti2 pairs at 3.54 Å and none of the Ti1–Ti1 pairs at 3.66 Å", "energy_meV_per_magnetic_atom": 31}]}, "ground_state": {"method": "r²SCAN", "program": "dft", "energy_above_hull_meV_per_atom": 44}, "notes_on_the_results": {"notes": ["By their coarse meshes of k-points, the list's energies can be several meV off.", "Spins are parallel out to 2.85 Å, and opposed in all of the Ti2–Ti2 pairs at 2.98 Å and in none of the Ti1–Ti1 pairs at 3.11 Å. The spins form alternating (010) layers, 1.6 Å apart.", "This is the lowest state found from 27 collinear starts. The list's distances and energies, per Ti, are from rougher runs with fewer k-points, on the structure relaxed from parallel spins. With the two compared states relaxed and with the full k-points, this state lies 7.4 meV per Ti below parallel spins. The list leaves out further states, from +0.8 up."]}}